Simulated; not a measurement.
{"fragment": "Al(CH3)F", "formula": "AlCH3F", "face": "Al₃Ti(110)", "about": "Part of a network of reactions for the thermal atomic layer deposition of Al3Ti on itself. The slab was cut from the crystal at rev-vdW-DF2's lattice (a = 3.833, c = 8.610 Å), and is 8.1 Å thick, with its lowest 57% of atoms held and Al outermost. In rev-vdW-DF2 it had the lowest surface energy of 23 endings of 9 low-index faces that aren't polar, each in its smallest cell, at chemical potentials midway between those of the film's equilibria with its two neighbouring solids. In rev-vdW-DF2's tests of this slab with Cl, CO and an adatom, a finer k-mesh than the energies' moved an energy of adsorption by up to 0.03 eV (1.9%), a wider cell (where the site was the same) by 0.007 eV (0.5%), and more held layers by 0.07 eV (4.5%), where the percentages are of those energies' mean size.", "method": "Plane-wave PAW DFT. rev-vdW-DF2 made the structures and vibrations, from starts that learned potentials proposed, and r²SCAN+rVV10, optB88-vdW and RPBE are single points on those structures. optB88-vdW is close kin to rev-vdW-DF2, so their agreement shows little, and RPBE has no dispersion, so it binds large fragments too weakly. A star marks what is adsorbed. Each fragment is alone in its cell on a clean face, where a film that grows is crowded and rough. Energies are electronic, with no zero-point energy unless they say so. The slab is Al66Ti18, with its lowest 48 atoms held, in a cell of 1.40 nm² by 25 Å, with a dipole correction. Its k-mesh is 2×2 shifted for structures and 3×3 shifted for energies, which are extrapolated from a Gaussian smearing of 0.2 eV. Each energy had a search for lower electronic states. rev-vdW-DF2's also tested for a magnet, and the other methods have spin only where it found one. Free molecules and solids were relaxed in rev-vdW-DF2 too, in cells and meshes of their own, and each method has one cutoff for them and the slab. Atoms count as bonded within 1.22 times the sum of their covalent radii plus 0.1 Å, and hollows of different stacking aren't told apart. Wavenumbers are with the slab held still, so by the reduced mass the stretch of a bond to one of its atoms is too low, by up to about half where that atom is much the lighter.", "search": "The learned potential PET-MAD relaxed 112 starts, which were made by docking it at random sites. It then tried 64 changes to the lowest. Another learned potential relaxed 144 more starts. DFT relaxed 3 of the proposed structures.", "known_errors": ["Against 9 binding energies of H, O and small molecules on Ru, Rh and Ir, derived from measurements, the mean absolute error was 0.33 eV (29% of the mean size) in rev-vdW-DF2, 0.49 (43%) in r²SCAN+rVV10, 0.33 (29%) in optB88-vdW and 0.29 (25%) in RPBE. In rev-vdW-DF2, all of them were too strong. RPBE's error is mostly that of NH₃ and two alkanes, which it binds too weakly or not at all. In rev-vdW-DF2, 7 differences between them of over 0.2 eV (0.61 on average) were 25% off, and 100% had the right sign. So rev-vdW-DF2 missed our pass mark (0.2 eV and 25%, with differences under 50% off and 85% right in sign). Trends between faces are barely tested. No measured case had a halogen, a precursor or a large ligand, or was on Mo or a compound.", "In all 26 whole reactions that were checked against tabulated enthalpies (of metal halides, carbonyls and RuO₄), all four methods put the way from the gaseous precursor to the film too far uphill, by a mean 1.6 to 1.9 eV a molecule (47% to 57% of the mean size). Their spread doesn't show this error, and how it's shared among the steps is unknown.", "A random 75 early fragments were searched again, about three times as hard and from another seed. In rev-vdW-DF2 that found a state over 0.1 eV lower (3% of a mean formation energy) in 6 of them, by at most 0.8 eV. The larger ones among them had had about 50 to 65 starts on PET-MAD, where later ones have 112."], "first_starts_that_became_something_else_on_PET-MAD": {"Al(CH3)* + F*": 5, "AlF* + CH3*": 2}, "formation_energy_eV": {"reaction": "Al(solid) + CH4(g) + HF(g) → Al(CH3)F* + H2(g)", "rev-vdW-DF2": -1.93, "r²SCAN+rVV10": -2.04, "optB88-vdW": -2.11, "RPBE": -1.4, "range": "0.71 eV, 38% of their mean size (0.18 eV without RPBE)", "signs": "agree"}, "in_rev-vdW-DF2": {"bonded": "Al to 4 Al and 1 Ti; F to 1 Al", "bonds_to_the_slab_Å": {"Al1–Ti(s)": [2.69], "Al1–Al(s)": [2.81, 2.87, 3.01, 3.1], "F6–Al(s)": [1.88]}, "own_bonds_Å": {"Al1–C2": 1.97, "C2–H3": 1.1, "C2–H4": 1.1, "C2–H5": 1.1, "Al1–F6": 1.89}, "bader_charge_e": -0.53, "bader_charges_e": {"Al1": 1.16, "C2": -0.72, "H3": -0.01, "H4": 0.01, "H5": 0.0, "F6": -0.97}, "work_function_eV": {"clean": 4.3, "with_it": 4.34}, "d_band_centre_of_the_bonded_atoms_when_clean_eV": 1.23, "largest_move_of_a_slab_atom_Å": 0.14, "structure_Å": "Al1 0.00 0.00 1.41; C2 -0.67 0.54 3.18; H3 -1.58 1.16 3.11; H4 -0.91 -0.35 3.79; H5 0.09 1.12 3.72; F6 1.23 -1.36 1.85; Ti(s) -0.05 0.15 -1.27; Al(s) 1.33 2.29 -0.01; Al(s) -1.43 -2.01 -0.06; Al(s) -1.43 2.33 -0.05; Al(s) 1.41 -2.05 0.11"}, "run_times": ["a search for a fragment's poses with the learned potential PET-MAD (90 atoms): 602 s on 16 vCPUs (Intel Xeon).", "relaxations with a learned potential, and not DFT (90 atoms): 20 s on one shared H100.", "rev-vdW-DF2 relaxation of a slab, 4 runs (84 to 90 atoms): 22 to 912 s each on 16 vCPUs (AMD EPYC, Intel Xeon).", "rev-vdW-DF2 single point on a slab, with a search for lower electronic states, 3 runs (84 to 90 atoms): 16 to 228 s each on 16 vCPUs (AMD EPYC).", "r²SCAN+rVV10 single point on a slab, with a search for lower electronic states, 2 runs (84 to 90 atoms): 87 to 160 s each on 16 vCPUs (AMD EPYC).", "optB88-vdW single point on a slab, with a search for lower electronic states, 2 runs (84 to 90 atoms): 23 to 40 s each on 16 vCPUs (AMD EPYC).", "RPBE single point on a slab, with a search for lower electronic states, 2 runs (84 to 90 atoms): 21 to 32 s each on 16 vCPUs (AMD EPYC).", "rev-vdW-DF2 force constants of an adsorbate by finite differences in the DFT code (90 atoms): 905 s on 16 vCPUs (Intel Xeon)."]}